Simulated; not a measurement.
{"formula": "Rb3PaTe4", "space_group": "Cmmm", "property": "refractive index and optical absorption", "method": {"name": "r²SCAN+rVV10 by independent particles, moved to HSE06's gap, without excitons, local fields, phonons or spin–orbit coupling", "program": "dft", "known_error": "In our tests on 54 crystals with direct gaps over 1.2 eV, it missed the refractive index measured below the gap by 3% on average, while Abbe numbers were about a quarter too high, and absorption near the edge was often only half the measured."}, "notes": ["If p, d or f levels of Pa and Te form a band edge, spin–orbit coupling mixes them, which can brighten a weak or forbidden transition, though not one that parity forbids, and can shrink the spread between polarisations. r²SCAN+rVV10 misplaces the f levels of Pa, so the transitions from or to them are unreliable.", "The onsets share the error of HSE06's gap. In our three tests on gaps that end in an empty f level, HSE06 without spin–orbit coupling lay 0 to 1.1 eV above the measured optical gap.", "Coordinates of k are in the reciprocal axes of the conventional cell.", "The remaining notes are on the crystal's structure and ground state.", "Few compounds of Pa have been made, so a missing competing phase is likelier than usual.", "Without spin–orbit coupling, a narrow gap in r²SCAN+rVV10 of a compound of Sb, Te, Hg or Tl can be too wide as well as too narrow.", "With spin–orbit coupling a gap in r²SCAN+rVV10 is usually too narrow, so it needn't be nearer the real one than the gap without."], "caution": "Some of these results are doubtful; see the notes after them.", "values": {"refractive_index_at_long_wavelengths": 2.35, "electronic_permittivity": 5.5, "refractive_index_at_589_nm": 2.85, "refractive_index_at_589_nm_by_polarisation": {"along a": 2.44, "along b": 2.95, "along c": 3.13}, "birefringence_at_long_wavelengths": 0.259, "birefringence_at_589_nm": 0.697, "abbe_number": null, "onset_of_direct_absorption_at_1_per_μm_eV": 1.93, "onset_above_band_gap_eV": 0.4, "onset_of_direct_absorption_at_10_per_μm_eV": 2.48, "direct_absorption_at_589_nm_per_μm": 4.7, "efficiency_of_an_ideal_solar_cell_0.5_μm_thick_by_direct_absorption_percent": 18.2}, "structure": {"cell": {"a": 10.26, "b": 13.972, "c": 4.68}, "sites": [["Rb", "2a", 0, 0, 0], ["Rb", "4f", 0.25, 0.25, 0.5], ["Pa", "2b", 0.5, 0, 0], ["Te", "4h", 0.3011, 0, 0.5], ["Te", "4i", 0, 0.2908, 0]], "relaxed_in": "r²SCAN+rVV10", "starting_structure": "a calculated one from the Alexandria database"}, "ground_state": {"method": "r²SCAN+rVV10", "program": "dft", "energy_above_hull_meV_per_atom": 15, "magnetic_order": "none"}, "notes_on_the_results": {"notes": ["Every transition is moved up by 0.84 eV, which makes the least direct gap 1.82 eV, as in HSE06. The band gap in HSE06 is 1.53 eV, and without phonons nothing is absorbed between the two.", "The transition across r²SCAN+rVV10's least direct gap, at the zone-boundary point k = (0, 1, 0), is forbidden or nearly so: its Kane energy 2|p|²/m is under 0.01 eV. The first transition at that point whose mean Kane energy is 1 eV or more lies 1.84 eV higher.", "Some polarisation reaches 1 per μm at 1.90 eV, and at 2.24 eV all of them do, a spread of 0.34 eV. By axis, it is first reached at 2.24 eV along a, 2.04 eV along b and 1.90 eV along c.", "Up to 9 eV, the mean ε₂, smoothed by 0.1 eV, has 6 peaks, of which the lowest in energy and the most prominent are 4.2 at 2.7 eV, 7.6 at 4.4 eV, 4.7 at 5.8 eV and 4.8 at 7.5 eV.", "Light of 589 nm lies above the direct gap, so the index there is the real part of a complex one, which we haven't tested and which can change fast with the wavelength. The mean index rises by 0.3146 from 656 to 486 nm, for an Abbe number of 5.9, which doesn't count, since the crystal absorbs at or near those wavelengths.", "Sunlight (AM1.5G) offers 28.1 mA/cm² above the band gap of 1.53 eV, of which a film 500 nm thick on a mirror, with no reflection at its front, absorbs 16.3 by direct transitions. With only the radiative loss of a perfect absorber with that gap, a film's efficiency would be 18.2%.", "Spin–orbit coupling, which is left out, narrows the least direct gap by 0.20 eV, and may move the onsets by as much. The absorption at 589 nm could then be much stronger."]}, "run_times": {"this_property": ["HSE06 single point with band energies (8 atoms, 54 k-points, bands at 5 k-points): 2.8 min on 16 vCPUs (Intel Xeon).", "r²SCAN+rVV10 single point with independent-particle optics (8 atoms, 96 k-points, 120 bands, k·p interpolation between the k-points): 96 s on 4 vCPUs (Intel Xeon).", "r²SCAN+rVV10 single point with independent-particle optics (8 atoms, 96 k-points, 1 k-point for the optics, 27 empty bands): 57 s on 4 vCPUs (Intel Xeon).", "Together these used 54 vCPU-minutes."]}}